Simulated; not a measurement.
{"formula": "C6H6CuN5", "space_group": "Pmmn", "property": "surface energy and band edges", "of": {"face": "(0 0 1)", "termination": "N, with 2 C at 0.65 Å, 2 N (out of N2H2) at 1.17 Å, 2 H (out of N2H2) at 2.17 Å, Cu at 2.34 Å, C2H4 at 3.05 Å and 2 N at 3.58 Å beneath it as cut"}, "method": {"name": "r²SCAN+rVV10 on a slab, with HSE06 for the band edges that are marked so", "program": "dft", "known_error": "In our tests on ten faces, ionisation energies were on average 0.4 eV off in HSE06 and 0.8 in r²SCAN, and up to 1.1 and 1.7 too low (MgO), and seven faces' affinities 0.3 and 0.4 eV off on average, and up to 0.9 and 1.2; the surface energy is untested."}, "notes": ["The band edges are the crystal's own, and leave out the face's states in the gap.", "Layers, chains or molecules can stay where the learned potential left them, with forces under the limit, so the outer atoms' moves are unsure.", "The cut isn't flat, but goes round some atoms.", "The cut breaks no bond between nearest neighbours.", "The slab is bare and stoichiometric. A learned potential (PET-OMat) chose its cut and starting positions, from which r²SCAN+rVV10 relaxed it, with its middle held. A reconstruction may have been missed.", "The remaining notes are on the crystal's structure and ground state.", "The gap in r²SCAN+rVV10 is typically 20 to 30% too narrow, by our tests."], "structure": {"origin_choice": 2, "cell": {"a": 7.444, "b": 10.168, "c": 5.455}, "sites": [["Cu", "2a", 0.25, 0.25, 0.1265], ["C", "4e", 0.25, 0.0363, 0.526], ["C", "4e", 0.25, 0.5452, 0.7416], ["C", "4f", 0.5994, 0.25, 0.8174], ["N", "2b", 0.25, 0.75, 0.3016], ["N", "4e", 0.25, 0.1029, 0.3545], ["N", "4f", 0.041, 0.25, 0.913], ["H", "4e", 0.25, 0.0177, 0.9043], ["H", "8g", 0.1303, 0.6073, 0.7431]], "relaxed_in": "r²SCAN+rVV10", "starting_structure": "a measured one from the Crystallography Open Database", "slab": {"atoms": 108, "thickness_A": 16.4, "surface_cell": {"a": 7.44, "b": 10.17, "gamma": 90.0}}}, "values": {"surface_energy_J_per_m2": 0.2, "ionisation_energy_eV": 5.87, "electron_affinity_eV": 2.4, "ionisation_energy_hse06_eV": 6.85, "electron_affinity_hse06_eV": 2.03, "gap_at_face_eV": 2.84, "filled_surface_states_above_valence_top_eV": 0.62, "tensile_surface_stress_averaged_over_directions_N_per_m": 0.0, "outer_atoms_move_out_from_slab_middle_A": {"N": 0.0}}, "ground_state": {"method": "r²SCAN+rVV10", "program": "dft", "energy_above_hull_meV_per_atom": 281, "magnetic_order": "none"}, "notes_on_the_results": {"notes": ["The remaining notes are on the crystal's structure and ground state.", "Its volume ends 6% smaller than in the measured structure from which it began. The calculation leaves out thermal and zero-point expansion."]}, "run_times": {"this_property": ["The learned potential PET-OMat, first guess at the structure, which DFT may not use (36 atoms): 13 s on 4 vCPUs (AMD EPYC).", "The learned potential PET-OMat, screening and relaxations of candidate slabs, 4 runs: from 2.1 min (at most 128 atoms, 1 face) to 9.8 min (at most 128 atoms, 9 faces) on 16 vCPUs (Intel Xeon), summing to 26 min.", "r²SCAN+rVV10 relaxation in a fixed cell, 7 runs (cell with vacuum): from 17 s (72 atoms, 9 k-points, 7 steps) to 2.5 min (108 atoms, 6 k-points, 24 steps) on 16 vCPUs (AMD EPYC), summing to 8.1 min.", "r²SCAN+rVV10 single point, 10 runs (cell with vacuum): from 11 s (72 atoms, 6 k-points) to 55 s (180 atoms, 6 k-points) on 16 vCPUs, summing to 3.4 min.", "r²SCAN+rVV10 single point, 3 runs (36 atoms): from 22 s (36 k-points) to 26 s (30 k-points) on 4 vCPUs (Intel Xeon), summing to 72 s.", "r²SCAN+rVV10 single point with band energies, 3 runs (cell with vacuum): from 31 s (108 atoms, 12 k-points, bands at 22 k-points) to 94 s (180 atoms, 6 k-points, bands at 14 k-points) on 16 vCPUs (AMD EPYC), summing to 2.7 min.", "r²SCAN+rVV10 single point with band energies, 2 runs (36 atoms, bands at 1 k-point): 18 s (16 k-points) and 19 s (18 k-points) on 4 vCPUs (Intel Xeon).", "HSE06 single point, 4 runs: from 10 s (36 atoms, 18 k-points) to 86 s (108 atoms, 4 k-points, cell with vacuum) on 16 vCPUs (AMD EPYC), summing to 3.2 min.", "Together these used 12 vCPU-hours.", "These runs were for 4 cuts of its faces together."]}}